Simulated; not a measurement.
{"formula": "Li2DyNpO6", "space_group": "R-3", "property": "band gap", "method": {"name": "HSE06, without phonons or spin–orbit coupling, but for the values that name the coupling", "program": "our DFT code", "known_error": "In our three tests on gaps that end in an empty f level, HSE06 without spin–orbit coupling lay 0 to 1.1 eV above the measured optical gap."}, "notes": ["HSE06's band edges were sought on its k-mesh, at points where the ground state's bands lie at or near their edges, and where its own levels pointed to a narrower gap. So a place that symmetry doesn't fix is usually taken from those bands, and is only rough.", "Real 4f levels can lie within the gap, and absorb light below it.", "Coordinates of k are in the reciprocal axes of the conventional cell.", "The remaining notes are on the crystal's structure and ground state.", "Dy is calculated as trivalent, with its 4f electrons held in the core, so their moment and levels are left out. Its PAW file is pslibrary's, regenerated with an added f projector that was set by agreement with VASP.", "The ground state's values with spin–orbit coupling are our DFT code's without it, plus the changes that VASP finds in r²SCAN, since our DFT code can't add it with our PAW files that hold 4f electrons in the core."], "caution": "The crystal's structure or ground state is in some doubt; see the notes after the results.", "structure": {"cell": {"a": 5.308, "c": 15.355}, "sites": [["Li", "6c", 0, 0, 0.2038], ["Dy", "3a", 0, 0, 0], ["Np", "3b", 0, 0, 0.5], ["O", "18f", 0.0082, 0.3613, 0.2391]], "relaxed_in": "r²SCAN", "starting_structure": "a calculated one from the Alexandria database"}, "values": {"band_gap_eV": 3.14, "gap_type": "indirect, but nearly direct", "valence_top_at": "near k = (0.28, −0.07, 0.38)", "conduction_bottom_at": "zone-boundary point k = (0.5, 0, 0.5)", "least_direct_gap_eV": 3.15, "least_direct_gap_at": "near k = (0.28, −0.07, 0.38)", "band_gap_with_spin_orbit_eV": 2.79, "least_direct_gap_with_spin_orbit_eV": 2.83}, "ground_state": {"method": "r²SCAN", "program": "our DFT code", "energy_above_hull_meV_per_atom": 65, "band_gap_eV": 1.42, "band_gap_with_spin_orbit_eV": 1.07, "magnetic_order_without_4f_moments": "none"}, "notes_on_the_results": {"notes": ["The gap with spin–orbit coupling is HSE06's, less the 0.35 eV that the coupling takes from the gap in VASP's r²SCAN on this structure. That is only an estimate, and may be too wide, since VASP's band edges weren't searched for. The least direct gap with it is estimated in the same way. The coupling can't be added in our DFT code, since our PAW files with 4f electrons in the core are only scalar-relativistic.", "The remaining notes are on the crystal's structure and ground state.", "The ground state's band edges weren't searched for again with spin–orbit coupling, so its gap with that may be too wide."]}, "run_times": {"this_property": ["Our DFT code, HSE06 single point with band energies (10 atoms, 5×5×5 k-mesh, bands at 6 k-points): 3.8 min on 16 vCPUs (Intel Xeon)."]}}